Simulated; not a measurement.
{"formula": "Y3MnGaS7", "space_group": "P6_3", "property": "magnetocrystalline anisotropy and orbital moments", "method": {"name": "r²SCAN with spin–orbit coupling, in the projected form, by second variation, without the spins' canting", "program": "dft", "known_error": "On insulators with first-row d³ or high-spin d⁵ ions in our tests, it missed the measured anisotropy by up to 0.35 meV per magnetic atom. On eight of those in the DFT code, second variation missed by up to 0.13 meV, which was half of that crystal's measured value, and gave the wrong sign for one with a tiny anisotropy. r²SCAN has no unique form for spins that can tilt. On 60 random magnets with small cells, in the DFT code but with older PAW data and coarser k-meshes, the spin–orbit part in its multicollinear form, which we trust less, differed from the projected form's by a median of 21%, and had the other sign for 6."}, "notes": ["These values belong to the calculated collinear order, which may well not be the real one, and another order would have others.", "The anisotropy is for 0 K, and includes the dipolar energy. We haven't tested the orbital moments against measurements.", "The remaining notes are on the crystal's structure and ground state.", "r²SCAN can choose the wrong magnetic order, or give one to a crystal that really has none."], "caution": "Some of these results are doubtful; see the notes after them.", "values": {"anisotropy_constant_MJ_per_m3": -0.07, "anisotropy_energy_meV_per_magnetic_atom": -0.11, "easy_plane_at_right_angles_to": "c", "direction_is_clear_of_the_known_error": false, "orbital_moments_μB": {"spins along c": {"Mn": 0.006}, "spins along a": {"Mn": 0.006}}}, "structure": {"cell": {"a": 9.693, "c": 6.147}, "sites": [["Y", "6c", 0.1516, 0.3794, 0], ["Mn", "2a", 0, 0, 0.3211], ["Ga", "2b", "1/3", "2/3", 0.4251], ["S", "2b", "1/3", "2/3", 0.7907], ["S", "6c", 0.0912, 0.5724, 0.2658], ["S", "6c", 0.1044, 0.2425, 0.587]], "relaxed_in": "r²SCAN", "starting_structure": "a guess, made by putting other elements into another crystal's structure, and relaxing or resizing it with learned potentials"}, "ground_state": {"method": "r²SCAN", "program": "dft", "energy_above_hull_meV_per_atom": 12, "magnetic_order": "antiferromagnetic"}, "notes_on_the_results": {"notes": ["In the calculated order, spins are opposed in all of the Mn–Mn pairs at 3.07 Å. The real crystal's pattern can be another.", "Spin–orbit coupling is added to the collinear state by second variation. In r²SCAN the spin moments within atomic spheres are Mn ±4.19 μB. Without spin–orbit coupling, and on a rough k-mesh, the gap is about 1.8 eV.", "The spins come out lying in the plane at right angles to c. Along c they cost 0.109 meV per magnetic atom more, so K = −0.070 MJ/m³, to within about 0.001 from the k-points and their smearing. In our tests on insulators semilocal functionals have missed by as much as this K, so which direction is easiest is in some doubt.", "In meV per magnetic atom, the energy along a less that along c is made of −0.015 from spin–orbit coupling in second variation and −0.094 from the dipolar fields between the atoms (without a sample's shape). Half the change in each element's spin–orbit energy is Y +0.005, Mn −0.019, Ga +0.000, S −0.001. That splits what two elements cause together equally between them, and would add up to the first part if second order were exact.", "Orbital moments are means over a site's atoms, projected on orthogonalised (Löwdin) atomic orbitals, in second variation, and positive where parallel to the atom's spin.", "The dipolar part is summed over the spin density of the run without spin–orbit coupling. It leaves out each atom's field on itself, taking an atom to be all the points that lie nearest to it. With touching spheres as the atoms, it would be −0.096 meV per magnetic atom, in place of −0.094.", "In its projected form, r²SCAN sees the spin density only along the direction that is being tested, so a tilt of the spins away from that direction has no exchange field. Symmetry lets the spins cant when they lie along some of these directions. The projected form leaves out the energy of that canting, which can exceed the whole anisotropy, and reverse its sign. Second variation in the multicollinear form, which includes canting but can also give an ion a false anisotropy, above all one of spin ½, would make the whole energy along a less that along c −0.109 meV per magnetic atom, in place of −0.109.", "The finest k-mesh has 288 points, with a smearing of 0.05 eV. The directions are compared by their free energies at that smearing. The PAW data and the cutoff, of 528 eV, are the defaults of the DFT code.", "The remaining notes are on the crystal's structure and ground state.", "Without a U, the gap in r²SCAN of a compound with moments on an open d shell can be several times too narrow."]}, "run_times": {"this_property": ["r²SCAN single point (24 atoms, 36 k-points, spin-polarised): 46 s on 8 vCPUs (Intel Xeon).", "NumPy and SciPy, dipolar sum over the spin density: 26 s on 8 vCPUs (Intel Xeon).", "r²SCAN single point with force-theorem magnetic anisotropy, continued from the converged state, 2 runs (24 atoms, 36 k-points, 288-point k-mesh for the non-self-consistent bands, spin-polarised): 7.1 to 8.1 min each on 8 vCPUs (Intel Xeon).", "Together these used 2.2 vCPU-hours."]}}